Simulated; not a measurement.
{"formula": "BaBe(PO4)F", "space_group": "Cc", "property": "band gap", "method": {"name": "HSE06, without phonons or spin–orbit coupling, but for the values that name the coupling", "program": "dft"}, "notes": ["HSE06's band edges were sought on its k-mesh, at points where the ground state's bands lie at or near their edges, and where its own levels pointed to a narrower gap. So a place that symmetry doesn't fix is usually taken from those bands, and is only rough.", "Coordinates of k are in the reciprocal axes of the conventional cell."], "values": {"band_gap_eV": 8.12, "gap_type": "indirect", "valence_top_at": "near k = (0.39, 0.47, 0.09)", "conduction_bottom_at": "Γ", "least_direct_gap_eV": 8.35, "least_direct_gap_at": "Γ", "band_gap_with_spin_orbit_eV": 8.11}, "structure": {"cell": {"a": 6.888, "b": 6.891, "c": 9.053, "beta": 111.98}, "sites": [["Ba", "4a", 0, 0.1255, 0], ["Be", "4a", 0.0933, 0.3831, 0.6643], ["P", "4a", 0.4303, 0.1362, 0.8349], ["O", "4a", 0.0075, 0.4354, 0.8029], ["O", "4a", 0.0871, 0.2067, 0.3406], ["O", "4a", 0.2148, 0.1767, 0.7023], ["O", "4a", 0.3985, 0.1256, 0.9951], ["F", "4a", 0.2468, 0.4558, 0.153]], "relaxed_in": "r²SCAN", "starting_structure": "a measured one from the Crystallography Open Database"}, "ground_state": {"method": "r²SCAN", "program": "dft", "energy_above_hull_meV_per_atom": 0, "band_gap_eV": 7.08, "magnetic_order": "none"}, "notes_on_the_results": {"notes": ["The gap with spin–orbit coupling is HSE06's, less the 0.01 eV that the coupling takes from the gap in r²SCAN on this structure.", "The remaining notes are on the crystal's structure and ground state.", "The crystal's relaxation began in space group P1 with 16 atoms in the primitive cell, and ended within 0.03 Å of the higher symmetry of space group Cc."], "on_the_method": {"known_error": "In our tests on 19 crystals other than halides to which it gave over 6 eV, HSE06 missed the measured gap, mostly an edge of absorption, by 0.65 eV on average, and was usually too narrow."}}, "run_times": {"this_property": ["HSE06 single point with band energies (16 atoms, 32 k-points, bands at 7 k-points): 18 s on 16 vCPUs (AMD EPYC).", "r²SCAN+SOC single point with band energies (16 atoms, 48 k-points, with a search for the band edges over many further k-points): 44 s on 16 vCPUs (AMD EPYC).", "Together these used 17 vCPU-minutes.", "Of these, the runs added for a study of the band edges with spin–orbit coupling (methods run: r²SCAN+SOC) used 12 vCPU-minutes.", "A calculation may also rest on runs that weren't added for it."]}}